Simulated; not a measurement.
{"formula": "MgHfPt4Zn2", "space_group": "P4/mmm", "property": "plasma frequency and Fermi velocity", "method": {"name": "r²SCAN", "program": "The DFT code and BoltzTraP2 26.3.1", "known_error": "In our tests on 28 metals, its plasma frequencies missed the measured ones by 13% in the median and were mostly too high, most of all in the magnets Fe and FeSn, at 1.7 and 2.6 times the measured."}, "notes": ["BoltzTraP2 interpolated the bands from 384 irreducible k-points. The sums over the Fermi surface are at 300 K, without spin–orbit coupling. The plasma frequency is Drude's, unscreened. All electrons are taken to have one mean free path λ, which isn't calculated. Correlations that make electrons heavier are left out."], "values": {"plasma_frequency_eV": 5.83, "rms_fermi_velocity_1e5_m_per_s": 8.58, "resistivity_times_mean_free_path_1e-16_ohm_m2": 12.7, "lowest_plasma_frequency_eV": 2.92, "highest_plasma_frequency_eV": 6.84, "resistivity_times_mean_free_path_along_best_axis_1e-16_ohm_m2": 9.45, "resistivity_times_mean_free_path_along_worst_axis_1e-16_ohm_m2": 41.6}, "structure": {"cell": {"a": 4.634, "c": 5.796}, "sites": [["Mg", "1a", 0, 0, 0], ["Hf", "1d", 0.5, 0.5, 0.5], ["Pt", "4i", 0, 0.5, 0.2445], ["Zn", "1b", 0, 0, 0.5], ["Zn", "1c", 0.5, 0.5, 0]], "relaxed_in": "r²SCAN", "starting_structure": "a calculated one from the Open Quantum Materials Database"}, "ground_state": {"method": "r²SCAN", "program": "dft", "energy_above_hull_meV_per_atom": 25, "magnetic_order": "none"}, "notes_on_the_results": {"notes": ["The plasma frequency is 6.84 eV in the ab plane and 2.92 along c, with a root mean square of 5.83. On their own k-mesh, these sums have 0.27 states per eV and atom at the Fermi level.", "The resistivity times λ is 9.45 × 10⁻¹⁶ Ω m² in the ab plane and 41.6 along c, with a harmonic mean of 12.7."]}, "run_times": {"this_property": ["r²SCAN single point with band energies, 2 runs (8 atoms, 360 k-points): 15 s (bands at 70 k-points) and 23 s (bands at 164 k-points) on 4 vCPUs (AMD EPYC).", "r²SCAN single point with band energies, 3 runs (8 atoms, 360 k-points): from 9 s (bands at 384 k-points) to 12 s (bands at 320 k-points) on 16 vCPUs (AMD EPYC), summing to 32 s.", "BoltzTraP2, band interpolation and Boltzmann transport, 3 runs (8 atoms, 5 bands): from 8 s (384 irreducible k-points) to 9 s (164 irreducible k-points) on 4 vCPUs (AMD EPYC), summing to 26 s.", "Together these used 13 vCPU-minutes."]}}